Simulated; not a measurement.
{"formula": "LaCuSi3", "space_group": "I4mm", "property": "plasma frequency and Fermi velocity", "method": {"name": "r²SCAN", "program": "The DFT code and BoltzTraP2 26.3.1", "known_error": "In our tests on 28 metals, its plasma frequencies missed the measured ones by 13% in the median and were mostly too high, most of all in the magnets Fe and FeSn, at 1.7 and 2.6 times the measured."}, "notes": ["BoltzTraP2 interpolated the bands from 210 irreducible k-points. The sums over the Fermi surface are at 300 K, without spin–orbit coupling. The plasma frequency is Drude's, unscreened. All electrons are taken to have one mean free path λ, which isn't calculated. Correlations that make electrons heavier are left out."], "structure": {"cell": {"a": 4.37, "c": 9.307}, "sites": [["La", "2a", 0, 0, 0], ["Cu", "2a", 0, 0, 0.3615], ["Si", "2a", 0, 0, 0.6202], ["Si", "4b", 0, 0.5, 0.2478]], "relaxed_in": "r²SCAN", "starting_structure": "a calculated one from the Alexandria database"}, "values": {"plasma_frequency_eV": 5.57, "rms_fermi_velocity_1e5_m_per_s": 7.36, "resistivity_times_mean_free_path_1e-16_ohm_m2": 13.1, "lowest_plasma_frequency_eV": 3.44, "highest_plasma_frequency_eV": 6.38, "resistivity_times_mean_free_path_along_best_axis_1e-16_ohm_m2": 10.4, "resistivity_times_mean_free_path_along_worst_axis_1e-16_ohm_m2": 26.0}, "ground_state": {"method": "r²SCAN", "program": "dft", "energy_above_hull_meV_per_atom": 112, "magnetic_order": "none"}, "notes_on_the_results": {"notes": ["The plasma frequency is 6.38 eV in the ab plane and 3.44 along c, with a root mean square of 5.57. On their own k-mesh, these sums have 0.39 states per eV and atom at the Fermi level.", "The resistivity times λ is 10.4 × 10⁻¹⁶ Ω m² in the ab plane and 26.0 along c, with a harmonic mean of 13.1."]}, "run_times": {"this_property": ["r²SCAN single point with band energies, 3 runs (5 atoms, 600 k-points): from 18 s (bands at 89 k-points) to 37 s (bands at 320 k-points) on 4 vCPUs (Intel Xeon), summing to 79 s.", "BoltzTraP2, band interpolation and Boltzmann transport, 2 runs (5 atoms, 4 bands): 11 s (210 irreducible k-points) and 14 s (89 irreducible k-points) on 4 vCPUs (Intel Xeon).", "Together these used 6.9 vCPU-minutes."]}}